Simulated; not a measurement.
{"formula": "TbCuGe", "space_group": "P6_3mc", "property": "plasma frequency and Fermi velocity", "method": {"name": "r²SCAN", "program": "Our DFT code and BoltzTraP2 26.3.1", "known_error": "In our tests on 28 metals, its plasma frequencies missed the measured ones by 13% in the median and were mostly too high, most of all in the magnets Fe and FeSn, at 1.7 and 2.6 times the measured."}, "notes": ["BoltzTraP2 interpolated the bands from 150 irreducible k-points. The sums over the Fermi surface are at 300 K, without spin–orbit coupling. The plasma frequency is Drude's, unscreened. All electrons are taken to have one mean free path λ, which isn't calculated. Correlations that make electrons heavier are left out.", "The remaining notes are on the crystal's structure and ground state.", "Tb is calculated as trivalent, with its 4f electrons held in the core, so their moment and levels are left out. Its PAW file is pslibrary's, regenerated with an added f projector that was set by agreement with VASP."], "values": {"plasma_frequency_eV": 2.57, "rms_fermi_velocity_1e5_m_per_s": 4.87, "resistivity_times_mean_free_path_1e-16_ohm_m2": 41.8, "lowest_plasma_frequency_eV": 1.63, "highest_plasma_frequency_eV": 2.92, "resistivity_times_mean_free_path_along_best_axis_1e-16_ohm_m2": 32.6, "resistivity_times_mean_free_path_along_worst_axis_1e-16_ohm_m2": 94.7}, "structure": {"cell": {"a": 4.2, "c": 7.496}, "sites": [["Tb", "2a", 0, 0, 0], ["Cu", "2b", "1/3", "2/3", 0.2361], ["Ge", "2b", "1/3", "2/3", 0.7621]], "relaxed_in": "r²SCAN", "starting_structure": "a calculated one from the Materials Project"}, "ground_state": {"method": "r²SCAN", "program": "our DFT code", "energy_above_hull_meV_per_atom": 0, "magnetic_order_without_4f_moments": "none"}, "notes_on_the_results": {"notes": ["The plasma frequency is 2.92 eV in the ab plane and 1.63 along c, with a root mean square of 2.57. On their own k-mesh, these sums have 0.20 states per eV and atom at the Fermi level.", "The resistivity times λ is 32.6 × 10⁻¹⁶ Ω m² in the ab plane and 94.7 along c, with a harmonic mean of 41.8."]}, "run_times": {"this_property": ["Our DFT code, r²SCAN single point with band energies, 2 runs (6 atoms, 600 k-points): 17 s (bands at 64 k-points) and 21 s (bands at 150 k-points) on 4 vCPUs (AMD EPYC).", "Our DFT code, r²SCAN single point with band energies (6 atoms, 600 k-points, bands at 320 k-points): 11 s on 16 vCPUs (AMD EPYC).", "BoltzTraP2, band interpolation and Boltzmann transport, 2 runs (6 atoms, 6 bands): 4 s (64 irreducible k-points) and 6 s (150 irreducible k-points) on 4 vCPUs (AMD EPYC).", "Together these used 6.1 vCPU-minutes."]}}